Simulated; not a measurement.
{"material": "Fd-3m HfW₂(111) on Pmmn Ag₃Sn(100)", "family": "joints between two conductors", "design": {"substrate": "Ag3Sn", "film": "HfW2", "fit": 1}, "method": "One abrupt interface between two stoichiometric slabs in vacuum, at 0 K, with the film strained to the substrate. Indices are on the axes of each space group's standard setting. Each crystal was relaxed beforehand in r²SCAN+rVV10 in VASP. The learned potential PET-MAD ranked its faces and endings, and with D3 chose the arrangement, and but for magnetic metals and some other magnets set the film's thinning and inner displacements and each slab's far face, which DFT holds as they are. r²SCAN+rVV10 in our DFT code (PAW, 480 eV, dipole correction) relaxed up to 6 Å on each side of the interface, and the same atoms of each slab alone, for up to three pairs of endings. The values are those of the pair with the highest work of separation less the cost of its two cuts, which is the potential's less what the bare slabs gain in DFT.", "check_against_measurements": {"summary": "The works were compared with published values for 30 pairs. The 6 pairs of solid elements, whose values rest on estimated surface energies, were 0.27 J/m² off (root mean square), but the 24 of a metal on a carbide, nitride or boride, mostly measured as liquid drops and then raised by 28% (the median by which the solid metals' calculated surface energies exceed their liquids' measured surface tensions), were 1.3 J/m² too high on average, and their differences hardly beat predicting none (1.15 against 1.26 J/m²). The work functions of 41 faces, nearly all of elements, were 0.31 eV off, and 0.11 eV too low on average. Works between other compounds, and the distance, are unchecked. About a fifth of the library was added after this comparison: most of its magnets, ordered alloys and semimetals, every crystal of over 24 atoms, and those with Pr, Nd or a noble gas.", "properties": {"work of separation": {"bar": "missed, with an error in a change of 1.18 J/m², against a bar of 0.45 and 1.44 for predicting no change", "least_change_taken_as_resolved": "1.45 J/m²"}, "contact potential": {"bar": "missed, with an error in a change of 0.41 eV, against a bar of 0.30 and 0.82 for predicting no change", "least_change_taken_as_resolved": "0.45 eV"}}}, "warnings": ["Nothing tests how far the two crystals would react in time, or whether this interface could be grown. Other faces, endings or oxygen contents can give very different values."], "substrate": {"formula": "Ag3Sn", "space_group": "Pmmn", "lattice_lengths_A": [4.764, 6.022, 5.165], "face": "(100)", "cells_in_the_ending": 1, "outer_planes_before_relaxing": "Ag₃Sn, Ag₃Sn at 2.4 Å", "on_the_relaxed_bare_face": "each element's outermost atom lies at a depth of 0.0 Å for Sn and 0.2 Å for Ag", "bare_work_function_eV": 4.61}, "film": {"formula": "HfW2", "space_group": "Fd-3m", "lattice_lengths_A": [7.558, 7.558, 7.558], "face": "(111)", "cells_in_the_ending": 1, "outer_planes_before_relaxing": "W₃, Hf at 1.6 Å, W at 2.2 Å, Hf at 2.7 Å", "on_the_relaxed_bare_face": "each element's outermost atom lies at a depth of 0.0 Å for W and 1.6 Å for Hf", "note": "The lattice lengths are the unstrained crystal's, and the bare levels the strained film's.", "bare_work_function_eV": 5.27}, "fit": "4 cells of HfW₂(111) on 3 of Ag₃Sn(100), with [10-1] along [001], in 93.3 Å² and 132 atoms; the film is strained by −2.4% and −3.4% in the plane and +1.9% along its normal", "values": {"work_of_separation_J_per_m2": 3.68, "shortest_distance_across_A": 2.88, "contact_potential_eV": 0.66}, "standard_errors": {}, "definitions": {"work_of_separation_J_per_m2": "The energy to part the interface into two relaxed slabs, with the film still strained.", "shortest_distance_across_A": "The shortest distance between an atom of the substrate and one of the film.", "contact_potential_eV": "The film's work function less the substrate's, on the bare faces that join."}, "search": ["the learned potential PET-MAD, with D3's dispersion, relaxed 30 placings of 3 pairs of endings, and has a work of separation of 3.62 J/m² for this one", "Ag₃Sn ends, before relaxing and in one cell of its face, in Ag₃Sn, Ag₃Sn at 2.4 Å", "HfW₂ ends, before relaxing and in one cell of its face, in W₃, Hf at 1.6 Å, W at 2.2 Å, Hf at 2.7 Å"], "other_endings": ["in the same DFT with HfW₂ ending in Hf, W at 0.5 Å, Hf at 1.1 Å, W₃ at 2.7 Å, which ranks 0.60 J/m² behind: contact potential −0.73 eV and work of separation 3.10 J/m², with a bare work function of 3.88 eV for HfW₂ and W–Sn nearest across (its joined cell's furthest atom, of Ag, moved 0.53 Å)", "in the same DFT with HfW₂ ending in Hf, W₃ at 1.6 Å, which ranks 1.29 J/m² behind: contact potential −1.79 eV and work of separation 2.80 J/m², with a bare work function of 2.82 eV for HfW₂ and W–Ag nearest across (its joined cell's furthest atom, of Ag, moved 1.66 Å; less sure, for a rearranged joined cell)"], "bonding": "shortest distance across 2.88 Å (W–Ag, the film's atom first); contacts within 1.17 times their covalent radii and 0.7 Å of both atoms' shortest: W–Ag 38.6 per nm² at 2.88–3.00 Å, W–Sn 12.9 per nm² at 2.90–3.00 Å, Hf–Ag 3.2 per nm² at 3.06 Å, Hf–Sn 1.1 per nm² at 3.18 Å", "structure": {"cell_A": [[5.165, 0.0, 0.0], [0.0, 18.065, 0.0], [0.0, 0.0, 38.4]], "symbols": "Ag Ag Ag Sn Ag Ag Ag Sn Ag Ag Ag Sn Ag Ag Ag Sn Ag Ag Ag Sn Ag Ag Ag Sn Ag Ag Ag Sn Ag Ag Ag Sn Ag Ag Ag Sn Ag Ag Ag Sn Ag Ag Ag Sn Ag Ag Ag Sn Ag Ag Ag Sn Ag Ag Ag Sn Ag Ag Ag Sn Hf W Hf W W W Hf W Hf W W W Hf W Hf W W W Hf W Hf W W W Hf W Hf W W W Hf W Hf W W W Hf W Hf W W W Hf W Hf W W W Hf W Hf W W W Hf W Hf W W W Hf W Hf W W W Hf W Hf W W W", "substrate_atoms": 60, "positions_from_the_learned_potential_A": [[0.9, 3.01, 7.62], [3.45, 4.54, 7.64], [3.45, 1.49, 7.64], [0.9, 0.0, 7.38], [4.31, 0.0, 9.98], [1.71, 4.56, 9.98], [1.71, 1.46, 9.98], [4.27, 3.01, 10.0], [0.89, 3.01, 12.38], [3.42, 4.52, 12.38], [3.42, 1.51, 12.38], [0.87, 0.0, 12.38], [4.24, 0.04, 14.78], [1.66, 4.57, 14.8], [1.76, 1.51, 14.76], [4.26, 3.01, 14.75], [0.84, 2.92, 17.03], [3.42, 4.41, 17.03], [3.43, 1.54, 18.03], [0.87, 18.03, 17.02], [0.9, 9.03, 7.62], [3.45, 10.56, 7.64], [3.45, 7.51, 7.64], [0.9, 6.02, 7.38], [4.31, 6.02, 9.98], [1.71, 10.58, 9.98], [1.71, 7.48, 9.98], [4.27, 9.03, 10.0], [0.89, 9.03, 12.38], [3.42, 10.54, 12.38], [3.42, 7.53, 12.38], [0.87, 6.02, 12.38], [4.24, 6.02, 14.79], [1.77, 10.53, 14.77], [1.67, 7.47, 14.79], [4.27, 9.04, 14.75], [0.83, 9.11, 17.03], [3.43, 10.5, 18.02], [3.41, 7.64, 17.02], [0.86, 6.02, 17.97], [0.9, 15.05, 7.62], [3.45, 16.58, 7.64], [3.45, 13.53, 7.64], [0.9, 12.05, 7.38], [4.31, 12.04, 9.98], [1.71, 16.6, 9.98], [1.71, 13.51, 9.98], [4.27, 15.06, 10.0], [0.89, 15.05, 12.38], [3.42, 16.56, 12.38], [3.42, 13.55, 12.38], [0.87, 12.04, 12.38], [4.24, 12.01, 14.79], [1.73, 16.53, 14.75], [1.73, 13.57, 14.75], [4.33, 15.05, 14.76], [0.86, 15.06, 18.03], [3.44, 16.52, 17.05], [3.42, 13.61, 17.05], [0.87, 12.08, 17.02], [3.44, 10.56, 31.02], [0.86, 12.06, 30.6], [0.86, 9.05, 30.06], [4.73, 11.31, 28.4], [2.14, 11.31, 28.4], [3.44, 9.05, 28.4], [0.85, 9.05, 26.73], [3.44, 10.55, 26.18], [0.85, 12.06, 25.62], [2.15, 9.8, 23.95], [4.72, 9.8, 23.95], [3.44, 12.05, 23.95], [0.85, 12.05, 22.27], [0.85, 9.04, 21.74], [3.44, 10.55, 21.16], [4.73, 8.26, 19.52], [2.15, 8.26, 19.52], [0.85, 10.56, 19.51], [0.86, 6.05, 31.02], [3.44, 7.55, 30.6], [3.44, 4.53, 30.06], [2.14, 6.79, 28.4], [4.73, 6.79, 28.4], [0.85, 4.53, 28.4], [3.44, 4.53, 26.73], [0.85, 6.04, 26.18], [3.43, 7.54, 25.62], [4.73, 5.28, 23.95], [2.14, 5.28, 23.96], [0.85, 7.54, 23.96], [3.44, 7.53, 22.27], [3.44, 4.52, 21.75], [0.86, 6.03, 21.18], [2.13, 3.77, 19.53], [4.75, 3.77, 19.52], [3.44, 6.04, 19.49], [3.44, 1.53, 31.02], [0.86, 3.03, 30.6], [0.86, 0.02, 30.06], [4.73, 2.28, 28.4], [2.14, 2.28, 28.4], [3.44, 0.02, 28.4], [0.85, 0.02, 26.73], [3.44, 1.52, 26.18], [0.85, 3.02, 25.62], [2.15, 0.77, 23.95], [4.72, 0.77, 23.95], [3.44, 3.02, 23.96], [0.85, 3.02, 22.27], [0.85, 0.01, 21.75], [3.44, 1.51, 21.16], [4.72, 17.3, 19.52], [2.16, 17.3, 19.53], [0.85, 1.52, 19.52], [0.86, 15.08, 31.02], [3.44, 16.58, 30.6], [3.44, 13.57, 30.06], [2.14, 15.82, 28.4], [4.73, 15.82, 28.4], [0.85, 13.57, 28.4], [3.44, 13.56, 26.73], [0.85, 15.07, 26.18], [3.43, 16.57, 25.62], [4.73, 14.31, 23.96], [2.14, 14.31, 23.96], [0.85, 16.57, 23.95], [3.44, 16.57, 22.28], [3.44, 13.56, 21.75], [0.86, 15.06, 21.17], [2.14, 12.8, 19.51], [4.74, 12.79, 19.5], [3.44, 15.07, 19.56]], "relaxed_positions_A": [[0.9, 3.01, 7.62], [3.45, 4.54, 7.64], [3.45, 1.49, 7.64], [0.9, 0.0, 7.38], [4.31, 0.0, 9.98], [1.71, 4.56, 9.98], [1.71, 1.46, 9.98], [4.27, 3.01, 10.0], [0.89, 3.01, 12.38], [3.42, 4.52, 12.38], [3.42, 1.51, 12.38], [0.87, 0.0, 12.38], [4.26, 0.03, 14.79], [1.65, 4.57, 14.82], [1.75, 1.51, 14.78], [4.24, 3.03, 14.77], [0.83, 2.93, 17.06], [3.41, 4.44, 17.09], [3.43, 1.54, 18.18], [0.88, 18.05, 17.08], [0.9, 9.03, 7.62], [3.45, 10.56, 7.64], [3.45, 7.51, 7.64], [0.9, 6.02, 7.38], [4.31, 6.02, 9.98], [1.71, 10.58, 9.98], [1.71, 7.48, 9.98], [4.27, 9.03, 10.0], [0.89, 9.03, 12.38], [3.42, 10.54, 12.38], [3.42, 7.53, 12.38], [0.87, 6.02, 12.38], [4.2, 6.02, 14.8], [1.75, 10.53, 14.78], [1.64, 7.48, 14.82], [4.25, 9.03, 14.77], [0.84, 9.1, 17.08], [3.43, 10.51, 18.17], [3.42, 7.63, 17.06], [0.86, 6.03, 18.08], [0.9, 15.05, 7.62], [3.45, 16.58, 7.64], [3.45, 13.53, 7.64], [0.9, 12.05, 7.38], [4.31, 12.04, 9.98], [1.71, 16.6, 9.98], [1.71, 13.51, 9.98], [4.27, 15.06, 10.0], [0.89, 15.05, 12.38], [3.42, 16.56, 12.38], [3.42, 13.55, 12.38], [0.87, 12.04, 12.38], [4.26, 12.02, 14.8], [1.74, 16.53, 14.77], [1.75, 13.57, 14.77], [4.32, 15.05, 14.77], [0.86, 15.06, 18.18], [3.44, 16.51, 17.08], [3.44, 13.61, 17.11], [0.89, 12.06, 17.07], [3.44, 10.55, 31.12], [0.86, 12.06, 30.7], [0.86, 9.04, 30.16], [4.73, 11.3, 28.49], [2.15, 11.3, 28.5], [3.44, 9.04, 28.49], [0.86, 9.04, 26.82], [3.44, 10.55, 26.28], [0.85, 12.05, 25.72], [2.15, 9.79, 24.04], [4.73, 9.79, 24.04], [3.44, 12.05, 24.04], [0.86, 12.04, 22.35], [0.85, 9.04, 21.82], [3.44, 10.54, 21.23], [4.72, 8.27, 19.57], [2.15, 8.27, 19.57], [0.85, 10.55, 19.59], [0.86, 6.04, 31.12], [3.44, 7.54, 30.7], [3.44, 4.53, 30.16], [2.15, 6.78, 28.49], [4.73, 6.78, 28.5], [0.86, 4.53, 28.49], [3.44, 4.52, 26.82], [0.86, 6.03, 26.28], [3.44, 7.53, 25.72], [4.73, 5.27, 24.04], [2.14, 5.27, 24.04], [0.85, 7.53, 24.04], [3.44, 7.53, 22.35], [3.44, 4.52, 21.82], [0.85, 6.03, 21.27], [2.12, 3.77, 19.57], [4.75, 3.77, 19.57], [3.44, 6.04, 19.61], [3.44, 1.52, 31.12], [0.86, 3.02, 30.7], [0.86, 0.01, 30.16], [4.73, 2.27, 28.49], [2.15, 2.27, 28.5], [3.44, 0.01, 28.49], [0.86, 0.01, 26.82], [3.44, 1.51, 26.28], [0.85, 3.02, 25.72], [2.15, 0.76, 24.04], [4.73, 0.76, 24.04], [3.44, 3.02, 24.04], [0.85, 3.01, 22.34], [0.85, 0.01, 21.82], [3.44, 1.52, 21.23], [4.72, 17.3, 19.57], [2.17, 17.31, 19.58], [0.85, 1.52, 19.6], [0.86, 15.07, 31.12], [3.44, 16.57, 30.7], [3.44, 13.56, 30.16], [2.15, 15.82, 28.49], [4.73, 15.82, 28.5], [0.86, 13.56, 28.49], [3.44, 13.56, 26.82], [0.86, 15.06, 26.28], [3.44, 16.56, 25.72], [4.73, 14.31, 24.04], [2.14, 14.3, 24.04], [0.86, 16.56, 24.04], [3.44, 16.56, 22.34], [3.44, 13.55, 21.83], [0.85, 15.06, 21.24], [2.15, 12.8, 19.58], [4.74, 12.81, 19.57], [3.44, 15.07, 19.61]], "largest_force_eV_per_A": 0.069}, "run_times": ["structure search with the learned potential PET-MAD and D3 (132 atoms): 265 s on 16 vCPUs (AMD EPYC).", "r²SCAN+rVV10 relaxation of a slab in our DFT code, 7 runs (60 to 132 atoms): 155 to 1,633 s each on 16 vCPUs (AMD EPYC, Intel Xeon).", "r²SCAN+rVV10 single point of a slab in our DFT code, 7 runs (60 to 132 atoms): 109 to 683 s each on 16 vCPUs (Intel Xeon)."]}